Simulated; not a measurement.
{"formula": "ZrTiRh6", "space_group": "P6_3/mmc", "property": "plasma frequency and Fermi velocity", "method": {"name": "r²SCAN", "program": "The DFT code and BoltzTraP2 26.3.1", "known_error": "In our tests on 28 metals, its plasma frequencies missed the measured ones by 13% in the median and were mostly too high, most of all in the magnets Fe and FeSn, at 1.7 and 2.6 times the measured."}, "notes": ["BoltzTraP2 interpolated the bands from 1188 irreducible k-points. The sums over the Fermi surface are at 300 K, without spin–orbit coupling. The plasma frequency is Drude's, unscreened. All electrons are taken to have one mean free path λ, which isn't calculated. Correlations that make electrons heavier are left out."], "structure": {"cell": {"a": 5.504, "c": 8.902}, "sites": [["Zr", "2c", "1/3", "2/3", 0.25], ["Ti", "2a", 0, 0, 0], ["Rh", "6g", 0.5, 0, 0], ["Rh", "6h", 0.8325, 0.665, 0.25]], "relaxed_in": "r²SCAN", "starting_structure": "a calculated one, made by putting other elements into a structure from the Materials Project or the Crystallography Open Database and relaxing it with the learned potential PET-OMat"}, "values": {"plasma_frequency_eV": 4.57, "rms_fermi_velocity_1e5_m_per_s": 3.43, "resistivity_times_mean_free_path_1e-16_ohm_m2": 8.82, "lowest_plasma_frequency_eV": 4.42, "highest_plasma_frequency_eV": 4.86, "resistivity_times_mean_free_path_along_best_axis_1e-16_ohm_m2": 7.21, "resistivity_times_mean_free_path_along_worst_axis_1e-16_ohm_m2": 9.93}, "ground_state": {"method": "r²SCAN", "program": "dft", "energy_above_hull_meV_per_atom": 48, "magnetic_order": "none"}, "notes_on_the_results": {"notes": ["The plasma frequency is 4.42 eV in the ab plane and 4.86 along c, with a root mean square of 4.57. On their own k-mesh, these sums have 0.99 states per eV and atom at the Fermi level.", "The resistivity times λ is 9.93 × 10⁻¹⁶ Ω m² in the ab plane and 7.21 along c, with a harmonic mean of 8.82."]}, "run_times": {"this_property": ["r²SCAN single point with band energies, 10 runs (16 atoms, 245 k-points): from 6 s (bands at 48 k-points) to 53 s (bands at 594 k-points) on 16 vCPUs, summing to 4.9 min.", "BoltzTraP2, band interpolation and Boltzmann transport, 5 runs (16 atoms, 15 bands): from 6 s (95 irreducible k-points) to 21 s (1,188 irreducible k-points) on 4 vCPUs (AMD EPYC), summing to 49 s.", "Together these used 81 vCPU-minutes."]}}